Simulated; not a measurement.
{"formula": "K6TcF12", "space_group": "P-1", "property": "band gap", "method": {"name": "HSE06, without phonons or spin–orbit coupling", "program": "dft", "known_error": "In our one test on a magnet of a 4d or 5d metal HSE06's gap was about 2 eV wider than the measured one, and in 44 magnetic insulators of 3d metals it missed by 0.7 eV on average."}, "notes": ["Coordinates of k are in the reciprocal axes of the conventional cell.", "The remaining notes are on the crystal's structure and ground state.", "r²SCAN can choose the wrong magnetic order, or give one to a crystal that really has none."], "caution": "The crystal's structure or ground state is in some doubt; see the notes after the results.", "structure": {"cell": {"a": 6.972, "b": 7.152, "c": 7.603, "alpha": 69.72, "beta": 88.01, "gamma": 87.18}, "sites": [["K", "2i", 0.0934, 0.3646, 0.375], ["K", "2i", 0.3835, 0.7065, 0.8004], ["K", "2i", 0.4644, 0.7513, 0.3096], ["Tc", "1a", 0, 0, 0], ["F", "2i", 0.0019, 0.7944, 0.9018], ["F", "2i", 0.042, 0.8176, 0.24], ["F", "2i", 0.2589, 0.5257, 0.5878], ["F", "2i", 0.273, 0.014, 0.9581], ["F", "2i", 0.3373, 0.5376, 0.1436], ["F", "2i", 0.3658, 0.0465, 0.4735]], "relaxed_in": "r²SCAN", "starting_structure": "a calculated one from the Alexandria database"}, "values": {"band_gap_eV": 1.49, "gap_type": "direct", "valence_top_at": "zone-boundary point k = (0, 0, 0.5)", "conduction_bottom_at": "zone-boundary point k = (0, 0, 0.5)", "least_direct_gap_eV": 1.49}, "ground_state": {"method": "r²SCAN", "program": "dft", "energy_above_hull_meV_per_atom": 77, "band_gap_eV": 0.34, "magnetic_order": "ferromagnetic", "kind_of_order_is_decided_in_this_method": false}, "notes_on_the_results": {"notes": ["Both edges belong to the majority spin.", "The conduction bands are as low at Γ, to within 0.01 eV.", "The remaining notes are on the crystal's structure and ground state.", "The crystal's relaxation began in space group R-3 with 19 atoms in the primitive cell, and didn't keep that symmetry.", "The magnetic order is undecided, since the lowest states are too close to rank with confidence."]}, "run_times": {"this_property": ["HSE06 single point with band energies (19 atoms, 3×3×3 k-mesh, bands at 10 k-points, spin-polarised): 2.5 min on 16 vCPUs (Intel Xeon)."]}}